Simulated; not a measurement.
{"formula": "K4Re2OCl10", "space_group": "I4/mmm", "property": "electronic permittivity and Born charges", "method": {"name": "HSE06 perturbation theory, with the ions held, on the structure from r²SCAN+rVV10, in its magnetic order and averaged over that order's domains", "program": "dft", "known_error": "In our tests of HSE06 on 15 magnetic insulators, beside four in which it gave no value or didn't finish, the electronic permittivity was typically 6% from the measured one, and no crystal's mean error was much over 10%, except in two compounds of Eu, whose values were 20 and 51% too high, but no tested crystal had a moment on a 4d or 5d metal."}, "notes": ["The indices and the reflectance, at normal incidence, hold well below the gap and above the vibrations, and the polarisability is by Clausius and Mossotti's relation. A single permittivity is a mean over directions, and the single index and the reflectance follow from the mean electronic permittivity. The principal indices are listed lowest first, and the birefringence is their spread.", "Tensors have x along a and y in the plane of a and b, and a Born tensor is that of the atom at its site's listed position, with a row for each direction of the field. An element's sites are numbered in the structure's order.", "The structure's stability wasn't tested in HSE06.", "The values leave out spin–orbit coupling.", "The remaining notes are on the crystal's structure and ground state.", "Without a U, the gap in r²SCAN+rVV10 of a compound with moments on an open d shell can be several times too narrow.", "With spin–orbit coupling a gap in r²SCAN+rVV10 is usually too narrow, so it needn't be nearer the real one than the gap without.", "The magnetic orders were compared without spin–orbit coupling, which is strong on Re, and can change which is lowest.", "r²SCAN+rVV10 can choose the wrong magnetic order, or give one to a crystal that really has none."], "caution": "Some of these results are doubtful; see the notes after them.", "structure": {"cell": {"a": 6.945, "c": 17.648}, "sites": [["K", "4c", 0, 0.5, 0], ["K", "4d", 0, 0.5, 0.25], ["Re", "4e", 0, 0, 0.1063], ["O", "2a", 0, 0, 0], ["Cl", "4e", 0, 0, 0.2422], ["Cl", "16m", 0.2424, 0.2424, 0.112]], "relaxed_in": "r²SCAN+rVV10", "starting_structure": "a calculated one from the Materials Project"}, "values": {"electronic_permittivity": 3.18, "refractive_index": 1.78, "principal_refractive_indices": [1.721, 1.721, 1.903], "birefringence": 0.182, "reflectance_below_the_gap": 0.079, "electronic_polarisability_Å3_per_formula_unit": 42.8, "electronic_permittivity_tensor": [[2.96, 0, 0], [0, 2.96, 0], [0, 0, 3.62]], "born_charges_e": [{"site": "K1", "mean": 1.08, "tensor": [[0.72, 0, 0], [0, 1.58, 0], [0, 0, 0.94]]}, {"site": "K2", "mean": 1.33, "tensor": [[1.26, 0, 0], [0, 1.26, 0], [0, 0, 1.47]]}, {"site": "Re", "mean": 3.08, "tensor": [[2.95, 0, 0], [0, 2.95, 0], [0, 0, 3.32]]}, {"site": "O", "mean": -1.33, "tensor": [[-0.55, 0, 0], [0, -0.55, 0], [0, 0, -2.88]]}, {"site": "Cl1", "mean": -1.12, "tensor": [[-0.61, 0, 0], [0, -0.61, 0], [0, 0, -2.13]]}, {"site": "Cl2", "mean": -0.93, "tensor": [[-1.12, -0.47, -0.01], [-0.47, -1.12, -0.01], [-0.19, -0.19, -0.54]]}]}, "ground_state": {"method": "r²SCAN+rVV10", "program": "dft", "energy_above_hull_meV_per_atom": 16, "magnetic_order": "antiferromagnetic"}, "notes_on_the_results": {"notes": ["The field's k-mesh was a little too coarse. So HSE06's response is corrected by half of the change that PBEsol+U shows from that mesh to a converged one, since HSE06's electronic permittivity changed by about that share in our tests. Uncorrected, the mean electronic permittivity is 3.16.", "The remaining notes are on the crystal's structure and ground state.", "The ground state's band edges weren't searched for again with spin–orbit coupling, so its gap with that may be too wide."]}, "run_times": {"this_property": ["HSE06 single point (34 atoms, 6 k-points, spin-polarised): 70 s on 16 vCPUs (Intel Xeon).", "HSE06 DFPT permittivity and Born charges with their ground state (34 atoms, 6 k-points, spin-polarised): 26 min on 32 vCPUs (AMD EPYC).", "PBEsol+U single point (34 atoms, 3×3×3 k-mesh, spin-polarised): 18 s on 16 vCPUs (Intel Xeon).", "PBEsol+U single point (34 atoms, 60 k-points, spin-polarised): 70 s on 4 vCPUs (Intel Xeon 6975P-C).", "PBEsol+U single point with band energies, 2 runs (34 atoms, 60 k-points, spin-polarised): 82 s (bands at 21 k-points) and 94 s (bands at 40 k-points) on 4 vCPUs (AMD EPYC 9R45).", "PBEsol+U DFPT permittivity and Born charges with their ground state (34 atoms, 6 k-points, spin-polarised): 6.5 min on 4 vCPUs (AMD EPYC 9R45).", "PBEsol+U DFPT permittivity and Born charges with their ground state (34 atoms, 3×3×3 k-mesh, 4×4×4 k-mesh for the field's response in a reduced basis, spin-polarised): 6.4 min on 32 vCPUs (Intel Xeon).", "Together these used 18 vCPU-hours."]}}